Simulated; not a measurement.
{"formula": "BiP4O12", "space_group": "C2/c", "property": "magnetic ground state among collinear orders", "method": {"name": "r²SCAN", "program": "dft", "known_error": "On insulators without a U in our tests, it told rightly whether a magnet has a net moment or is an antiferromagnet in 124 of 135, missed measured ordered moments by 0.4 μB on average, and gave an order to 9 of 22 that really have none. Its competing phases and elements may have used any of our builds. Put on one zero, their energies agreed within 0.13 meV per atom in nine of ten, but about one magnetic run in fifty ended in another state."}, "notes": ["The moments are spins alone, and a site's is that within a sphere whose radius is about 0.4 of its atom's shortest bond.", "A label such as O1 counts that element's sites, in the structure's order.", "The values leave out spin–orbit coupling."], "caution": "Some of these results are doubtful; see the notes after them.", "structure": {"cell": {"a": 16.011, "b": 7.117, "c": 9.341, "beta": 124.94}, "sites": [["Bi", "4e", 0, 0.2095, 0.25], ["P", "8f", 0.1399, 0.4725, 0.1224], ["P", "8f", 0.1452, 0.1319, 0.6901], ["O", "8f", 0.0647, 0.4871, 0.4332], ["O", "8f", 0.0617, 0.0576, 0.6989], ["O", "8f", 0.1234, 0.3037, 0.1996], ["O", "8f", 0.1373, 0.1111, 0.5223], ["O", "8f", 0.1569, 0.3501, 0.7403], ["O", "8f", 0.2487, 0.4491, 0.1534]], "relaxed_in": "r²SCAN", "starting_structure": "a calculated one from the Materials Project"}, "values": {"magnetic_order": "antiferromagnetic", "kind_of_order_is_decided_in_this_method": true, "net_moment_μB_per_formula_unit": 0.0, "site_moments_μB": {"Bi": [0.12, -0.12], "O1": [0.05, -0.05], "O2": [0.05, -0.05], "O3": [0.09, -0.09], "O4": [0.08, -0.08], "O5": [0.01, -0.01]}, "list_of_orders": [{"order": "the ground state's order (spins opposed in none of the O3–O4 pairs at 3.20 Å, all at 3.22 Å, none at 3.45 Å and all of the O4–O4 pairs at 4.34 Å)", "energy_meV_per_magnetic_atom": -0.3}, {"order": "spins opposed in none of the O3–O4 pairs at 3.20 Å, half at 3.22 Å, all at 3.45 Å and half of the O4–O4 pairs at 4.34 Å", "energy_meV_per_magnetic_atom": -0.2}, {"order": "parallel spins", "energy_meV_per_magnetic_atom": 0}]}, "ground_state": {"method": "r²SCAN", "program": "dft", "energy_above_hull_meV_per_atom": 58}, "notes_on_the_results": {"notes": ["By their coarse meshes of k-points, the list's energies can be several meV off.", "Learned potentials relaxed some other structures of this formula and put them higher, and DFT didn't calculate them, so one may still be lower.", "Spins are parallel out to 3.20 Å, and opposed in all of the O3–O4 pairs at 3.22 Å and in none at 3.45 Å. Each spin is spread over several atoms or lies between them. The spin density's absolute value adds up to 1.03 μB per formula unit, and the moments within atomic spheres, without their signs, to 0.68. The state that counts as parallel spins has a net moment of 1.00 μB per formula unit.", "This is the lowest state found from 16 collinear starts. The list's distances and energies, per magnetic atom, are from rougher runs with fewer k-points, on the structure relaxed from parallel spins. With the full k-points, and relaxed only where that promised a gain, this state lies 0.4 meV per magnetic atom below parallel spins. Relaxing this order promised next to no gain, so its structure is the one to which the parallel start relaxed. The list leaves out the starts that lost their opposed spins, or that were compared only on other k-points, and some higher states. On the structure relaxed from parallel spins, this order lies 0.4 meV per magnetic atom below them with the full k-points, and 0.4 below them with a finer mesh. The atoms that count as magnetic here are all of the Bi and 1/3 of the O.", "The ground state's band edges weren't searched for again with spin–orbit coupling, so its gap with that may be too wide.", "In r²SCAN, a gap as narrow as this crystal's is often half the real one, or less.", "By the formula's charges, its Bi has a partly filled s shell, so in the real crystal those ions may split into two valences, and have no moments. In our tests the lowest forms of BaBiO₃, SrBiO₃ and BiO₂ had two Bi sites and no moments."]}}